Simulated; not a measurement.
{"formula": "K2YPuTe4", "space_group": "P2/m", "property": "effective masses", "method": {"name": "r²SCAN+rVV10 without spin–orbit coupling or phonons, as the bare bands' conductivity masses, averaged over each edge's carriers at 300 K", "program": "The DFT code and BoltzTraP2 26.3.1", "known_error": "We have no test on magnets or on bands as narrow as its electrons', whose masses depend strongly on the functional, and whose real carriers often hop as small polarons."}, "notes": ["A carrier's mass is the harmonic mean over directions.", "The distance to the next band is the least at one k-point, among the states within 0.1 eV of the edge.", "The moments are held in their order, which a real crystal may have lost at 300 K. Another order, even of nearly the same energy, can halve or double a heavy mass.", "Values are capped at 50 mₑ. A heavier mass is only rough, and the interpolation's noise can make it far too light.", "In reality an actinide's 5f bands are much changed by spin–orbit coupling and by correlation, which are left out, so the figures for any edge that is made of them are only a rough guide.", "The remaining notes are on the crystal's structure and ground state.", "A partly filled 5f shell has several states in r²SCAN, and a calculation can end in one that is up to 0.1 eV per atom above the lowest, with another gap and another ranking of the magnetic orders.", "With moments on an open 5f shell, the gap in r²SCAN+rVV10 was typically one to two thirds of HSE06's in our tests, both without spin–orbit coupling, which may narrow them.", "r²SCAN+rVV10 can choose the wrong magnetic order, or give one to a crystal that really has none."], "caution": "Some of these results are doubtful; see the notes after them.", "values": {"electron_mass_mₑ": 22, "electron_masses_by_direction_mₑ": {"at 19° from [101]": 15, "along b": 21, "at 14° from [10−1]": "over 50"}, "electron_density_of_states_mass_mₑ": 12, "effective_density_of_conduction_states_at_300_K_per_cm3": 1e+21, "distance_to_the_next_conduction_band_of_its_spin_eV": 0.02, "hole_mass_mₑ": 0.65, "hole_masses_by_direction_mₑ": {"along b": 0.3, "at 4° from a": 0.97, "at 4° from the normal to the ab plane": 3.9}, "hole_density_of_states_mass_mₑ": 0.86, "effective_density_of_valence_states_at_300_K_per_cm3": 2e+19, "distance_to_the_next_valence_band_of_its_spin_eV": 0.09}, "structure": {"cell": {"a": 7.811, "b": 4.544, "c": 8.479, "beta": 108.03}, "sites": [["K", "1a", 0, 0, 0], ["K", "1e", 0.5, 0.5, 0], ["Y", "1f", 0, 0.5, 0.5], ["Pu", "1g", 0.5, 0, 0.5], ["Te", "2m", 0.2333, 0, 0.7124], ["Te", "2n", 0.2577, 0.5, 0.2863]], "relaxed_in": "r²SCAN+rVV10", "starting_structure": "a calculated one from the Alexandria database"}, "ground_state": {"method": "r²SCAN+rVV10", "program": "dft", "energy_above_hull_meV_per_atom": 0, "magnetic_order": "antiferromagnetic"}, "notes_on_the_results": {"notes": ["Electrons: 14.6 mₑ at 19° from [101], 21.2 along b and 50 at 14° from [10−1], with a harmonic mean of 22.2. Their density-of-states mass, with all bands and valleys, is 11.6 mₑ. At the edge's own wavevector, the next band of its spin lies 0.11 eV higher. Among the states within 0.1 eV of the edge, that vertical distance falls to about 0.02 eV.", "HSE06 puts a band edge in another valley, so the masses may differ from these.", "The gap of these bands, 0.79 eV, is well under HSE06's, 1.94, so their edges may be other states than the real ones, or have other shapes.", "The magnetic cell is twice as large as the crystal's primitive cell. That folds the bands, so the next band can be the same one, brought from another wavevector.", "The remaining notes are on the crystal's structure and ground state.", "The ground state's moments on plutonium are the spins alone, without the orbital moments that spin–orbit coupling brings. The real moments on plutonium, and their order, may be quite different, or they may vanish."]}, "run_times": {"this_property": ["r²SCAN+rVV10 single point with band energies, 6 runs (16 atoms, 64 k-points, spin-polarised): from 1.9 min (bands at 40 k-points) to 13 min (bands at 320 k-points) on 16 vCPUs, summing to 35 min.", "BoltzTraP2, band interpolation and Boltzmann transport (16 atoms, 12 bands, 598 irreducible k-points): 21 s on 4 vCPUs (Intel Xeon).", "Together these used 9.4 vCPU-hours."]}}